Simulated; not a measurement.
{"formula": "Ir2NiSi", "space_group": "I4/mcm", "property": "surface energy and work function", "of": {"face": "(1 0 1)", "termination": "Ir, with NiSi at 0.27 Å beneath it as cut"}, "method": {"name": "r²SCAN on a slab", "program": "dft", "known_error": "In our r²SCAN tests on four faces of Fe and Ni, work functions were 0.25 to 1.0 eV too low, and Fe's mean surface energy matched measurement; other magnets' are untested."}, "notes": ["The slab was started in the crystal's magnetic order, and no other was tried at the face.", "The surface stress is rough: in our test on one face of a metal, it went from 0.8 to 1.9 N/m with the mesh and the thickness.", "The moments are sizes, for each element's outermost atoms, however deep those lie. Each is within a sphere whose radius is about 0.4 of its atom's shortest bond, so a change in that bond at the face changes the value by that alone.", "The slab is bare and stoichiometric. A learned potential (PET-OMat) chose its cut and starting positions, from which r²SCAN relaxed it. A reconstruction may have been missed, and no other thickness was tried.", "The values leave out spin–orbit coupling."], "caution": "The crystal's structure or ground state is in some doubt; see the notes after the results.", "structure": {"cell": {"a": 5.223, "c": 7.585}, "sites": [["Ir", "8h", 0.1878, 0.6878, 0], ["Ni", "4a", 0, 0, 0.25], ["Si", "4b", 0, 0.5, 0.25]], "relaxed_in": "r²SCAN", "starting_structure": "a calculated one, made by putting other elements into a structure from the Materials Project or the Crystallography Open Database and relaxing it with the learned potential PET-OMat", "slab": {"atoms": 24, "thickness_A": 12.9, "surface_cell": {"a": 5.22, "b": 5.29, "gamma": 119.6}}}, "values": {"surface_energy_J_per_m2": 2.39, "work_function_eV": 5.11, "tensile_surface_stress_averaged_over_directions_N_per_m": 4.1, "outer_atoms_move_out_from_slab_middle_A": {"Ir": -0.15}, "moment_within_spheres_of_topmost_atoms_μB": {"Ni": 0.26}, "their_moment_within_spheres_in_the_crystal_μB": {"Ni": 0.4}}, "ground_state": {"method": "r²SCAN", "program": "dft", "energy_above_hull_meV_per_atom": 2, "magnetic_order": "ferromagnetic"}, "notes_on_the_results": {"notes": ["The cut breaks 16.6 Ir–Ni (2.69 Å), 16.6 Ir–Si (2.35 to 2.99 Å), 12.5 Ir–Ir (2.69 to 2.78 Å) and 8.3 Ni–Si (2.61 Å) bonds per nm², for the two new faces together.", "The remaining notes are on the crystal's structure and ground state.", "DFT often gives a metal weak moments that the real one lacks, so this one's may not be real."]}, "run_times": {"this_property": ["The learned potential PET-OMat, first guess at the structure, which DFT may not use (8 atoms): 8 s on 4 vCPUs (AMD EPYC).", "The learned potential PET-OMat, screening and relaxations of candidate slabs, 3 runs (at most 96 atoms): from 36 s (1 face) to 2.4 min (12 faces) on 16 vCPUs (AMD EPYC), summing to 3.7 min.", "r²SCAN relaxation in a fixed cell, 4 runs (spin-polarised, cell with vacuum): from 1.9 min (24 atoms, 49 k-points, 5 steps) to 3.0 min (48 atoms, 25 k-points, 5 steps) on 16 vCPUs (Intel Xeon), summing to 9.5 min.", "r²SCAN single point, 8 runs (spin-polarised): from 46 s (8 atoms, 2,178 k-points) to 24 min (48 atoms, 64 k-points, cell with vacuum) on 16 vCPUs (Intel Xeon), summing to 36 min.", "Together these used 13 vCPU-hours.", "These runs were for 4 cuts of its faces together."]}}